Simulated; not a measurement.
{"film": "amorphous Ga–Zn oxide (Ga:Zn = 2:1)", "defect": "one added H", "method": "Plane-wave PAW DFT in VASP 6.6.1, with the potentials In_d, Ga_d_GW, Zn, O and H, at 450 eV, in a periodic amorphous cell of about 72 metal atoms, made self-consistent at the one k-point (¼, ¼, ¼). Each run begins with a rough one in PBEsol, which in a charged cell gives a BRMIX warning, as it starts from neutral atoms. Every run is a single point at a structure that r²SCAN relaxed in our DFT code, in a cell that a learned potential had quenched. A defect's structure is a minimum from a search about one site. It needn't be the lowest there, nor its charge the stable one. The cell has one defect for about 100 O, and a uniform background cancels any charge. Its O are matched to the perfect film's by the least movement, which also names any vacant site, and a distance from the defect is from the nearest of that site and its H. r²SCAN and LAK are meta-GGAs, and HSE06 is a screened hybrid. A shift is a core electron's binding energy, as XPS sees it, less its element's mean in the perfect cell. An initial-state shift has no hole, and is that of the depth of r²SCAN's 1s level, for the metals too. A shift with the hole comes from the cost in total energy of taking an electron from one atom's O 1s, In 3d, Ga 2p or Zn 2p shell and out of the cell, while the valence electrons relax, without spin, and the atoms and the other core electrons are held. That cost less the 1s level's depth is set against its mean over eight O, or two atoms of that metal, drawn at random from the perfect cell, and the difference is added to the initial-state shift. A defect's cell is aligned with the perfect one on the levels of the half of the atoms that lie furthest from the defect. The atoms described are any hydroxyl's O, the nearest metal to any H on metal and, where electrons are trapped, the nearby metal or pair of metals whose spheres gain most s electrons in r²SCAN. Beside an H, those must also match the metals that hold the electrons in our DFT code. If that leaves no O or no metal, the most changed one is added, which is that within 4 Å whose 1s level the defect moves most, up or down. In, Ga and Zn count as bonded to O within 2.65, 2.35 and 2.5 Å, and to H within 2.45, 2.2 and 2.25, and H to O within 1.3.", "film's_making": "The film is modelled by 8 cubic, periodic and stoichiometric cells of 168 atoms, with no surface and no hydrogen of their own. A learned potential cooled each from a melt, at 10 K/ps from 1,900 to 700 K, at no pressure. r²SCAN relaxed the cells to zero pressure, though a cube keeps a shear stress of about 1 GPa, and aged them: it put a vacancy (neutral, and +2) or a proton at each O, or a hydride beside each metal atom, relaxed, undid that and relaxed again, and kept any form that was over 0.04 eV lower with no O–O or metal–metal bond. A wider search can still find lower ones. A sputtered or ALD film isn't made so, and its structure may differ.", "known_errors": "An initial-state shift can have the wrong sign beside a defect: in our first 450 or so defects, r²SCAN's hole added 0.4 to 1.0 eV at a hydroxyl, and took 0.3 to 1.0 eV from a metal with trapped electrons, 0.2 ± 0.1 from a hydride's metal and 0.1 ± 0.2 from an O beside a vacancy. Beside a charged defect that was alone, with no free carriers, the shifts would be roughly 0.2 eV higher for each positive charge and lower for each negative one, which can be 100% of them, and that isn't added. The few drawn atoms leave the zero of the shifts with a hole unsure by about 0.04 eV, or 8% of a shift of 0.5 eV. In five defects' cells, a cutoff of 600 eV or four k-points moved r²SCAN's shifts by at most 0.01 eV, or 2% of their mean size. Between gases, such shifts were within about 5% of those of PySCF with all electrons, though each metal had only two or three gases. No larger cell was tried, and no second code has repeated a film.", "lab_check": "Against hydroxyls' measured O 1s shifts in eight crystalline hydroxides and oxyhydroxides, r²SCAN's were 14% (0.16 eV) off on average, mostly too small, which passes our bar of 25%. LAK's and HSE06's were 12% off. In amorphous InGaZnO₄, ZnGa₂O₄ and ZnAl₂O₄, seven separations of O 1s from a metal's line, less the same in that metal's own oxide, were 92% (0.23 eV) off in r²SCAN, which misses that bar, though the sources themselves scatter by 0.1 to 0.3 eV. The shifts of metal–metal bonds in GaSe and InSe had the right sign and were 33% too small, but are too few for a test. No shift at a vacancy or a hydride was checked.", "series": "XPS shifts: added H atoms in amorphous Ga–Zn oxide (Ga:Zn = 2:1)", "cell": {"name": "cell 3, site 101", "atoms_with_no_defect": "Ga48 Zn24 O96", "side_Å": 12.69, "film's_density_g/cm³": 5.08}, "charge": "+1", "hydrogen_is": "a hydroxyl", "atoms_within_4_Å_of_the_defect_or_described_below,_by_their_numbers_in_this_cell,_xyz_in_Å": "H 168: 0.00 0.00 0.00; O 79: 0.35 0.82 -0.43; O 95: -1.16 -1.31 0.32; Ga 34: 2.14 0.41 -1.01; Ga 31: -1.16 1.59 -1.37; O 72: -0.58 0.60 2.34; O 121: 2.17 -1.34 -0.55; Ga 7: -1.74 -1.43 -1.37; O 98: -1.97 2.06 0.39; Ga 2: -0.57 2.31 1.63; Ga 18: 0.68 -0.69 2.73; O 73: -0.27 -1.52 -2.53; O 101: -2.48 0.23 -1.79; Zn 55: -2.46 0.49 1.87; O 162: 2.28 0.00 2.26; Ga 5: -1.33 -2.73 1.39; O 78: -0.34 1.30 -3.11; O 86: -0.06 -2.41 2.68; O 119: 0.43 3.53 0.72; O 128: 3.27 1.77 -0.16; O 166: 2.40 0.99 -2.69; Ga 15: -0.34 -0.33 -3.94", "about_this_form": ["The film doesn't go back once this defect is undone, so its changes include a lasting rearrangement."], "atoms": [{"line": "O 1s of atom 79", "is": "a hydroxyl's O", "neighbours_(and_how_many_O_each_metal_has)": "Ga at 1.92 Å (4 O), Ga at 1.94 Å (5 O); H at 0.990 Å", "from_the_defect_Å": 0.99, "in_the_perfect_film": "Ga at 1.85 Å (5 O), Ga at 1.86 Å (4 O), Zn at 2.05 Å (5 O)", "moved_from_there_Å": 0.41, "initial-state_shift_in_r²SCAN_eV": 0.87, "of_which_the_change_from_the_perfect_film_eV": 1.12, "shift_with_the_hole_eV": {"r²SCAN": 1.43, "LAK": 1.55, "HSE06": 1.43}}, {"line": "Ga 2p of atom 2", "is": "the most changed metal within 4 Å", "neighbours": "O at 1.82, 1.85, 1.89 and 1.92 Å; nearest metal Zn at 2.63 Å", "from_the_defect_Å": 2.88, "in_the_perfect_film": "O at 1.82, 1.84, 1.86 and 1.91 Å; nearest metal Zn at 2.67 Å", "moved_from_there_Å": 0.26, "initial-state_shift_in_r²SCAN_eV": 0.27, "of_which_the_change_from_the_perfect_film_eV": 0.22, "shift_with_the_hole_eV": {"r²SCAN": 0.22, "LAK": 0.23, "HSE06": 0.22}}], "other_atoms_within_4_Å": {"columns": "the atom (and its neighbours), its distance from the defect in Å, its initial-state shift in r²SCAN, and the change in that from the perfect film, in eV", "rows": ["O 95 (Ga2, was Ga2Zn) 1.78 -0.20 -0.41", "Ga 34 (4 O) 2.40 -0.11 0.01", "Ga 31 (5 O) 2.40 0.34 0.18", "O 72 (Ga2Zn) 2.48 0.03 0.07", "O 121 (Ga2, was Ga3) 2.61 -0.75 -0.96", "Ga 7 (4 O) 2.64 -0.01 -0.17", "O 98 (Ga3Zn) 2.88 -0.08 0.01", "Ga 18 (4 O) 2.90 -0.20 0.02", "O 73 (Ga3) 2.96 0.45 -0.23", "O 101 (Ga3) 3.07 0.60 -0.07", "Zn 55 (4 O) 3.13 0.23 0.17", "O 162 (Ga2Zn) 3.21 -0.45 -0.15", "Ga 5 (4 O) 3.34 -0.14 -0.14", "O 78 (Ga3, was Ga3Zn) 3.39 -0.08 -0.20", "O 86 (Ga3) 3.60 0.15 0.08", "O 119 (Ga2Zn) 3.63 0.17 0.26", "O 128 (GaZn3) 3.72 0.66 0.25", "O 166 (Ga2Zn) 3.74 -0.69 -0.09", "Ga 15 (4 O) 3.97 -0.05 -0.13"]}, "initial-state_shifts_in_r²SCAN_of_the_cell's_95_O_other_than_a_hydroxyl's": {"mean_change_from_the_perfect_film_of_the_12_within_4_Å_eV": -0.12, "greatest_eV": {"here": 1.03, "at_the_same_sites_in_the_perfect_film": 1.07}, "number_over_+0.8_eV": {"here": 3, "at_the_same_sites_in_the_perfect_film": 4}}, "rough_addition_to_the_shifts_beside_the_defect_if_it_were_alone,_with_no_background_or_free_carriers,_as_a_point_charge_in_the_film's_calculated_static_permittivity_eV": 0.25, "mean_seconds_for_one_hole_on_16_vCPUs,_with_the_last_two_starting_from_r²SCAN's_orbitals": {"the start in PBEsol": 428, "r²SCAN": 566, "LAK": 504, "HSE06": 3832}, "run_times": ["r²SCAN ground state, with core levels and field gradients, in VASP, 2 runs (168 to 169 atoms): 660 to 758 s each on 16 vCPUs (AMD EPYC, Intel Xeon).", "single points with a core hole in r²SCAN, then LAK, then HSE06, in VASP, 2 runs (169 atoms): 3,634 to 7,029 s each on 16 vCPUs (AMD EPYC).", "LAK ground state, with core levels and field gradients, in VASP (169 atoms): 812 s on 16 vCPUs (AMD EPYC).", "HSE06 ground state, with core levels and field gradients, in VASP (169 atoms): 3,220 s on 16 vCPUs (Intel Xeon)."]}